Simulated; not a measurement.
{"material": "amorphous SiO₂/largely crystalline HfO₂ with an oxide layer of 75% La and 25% Dy", "family": "dipole layers between amorphous silica and largely crystalline hafnia", "design": {"dopant": "La", "codopant": "Dy", "share": 25}, "added_cations_1e14_per_cm2": {"Dy": 1.81, "La": 5.44}, "method": "Learned potentials made this structure. NEP89 quenched the two films, and PET-MAD relaxed them, and then, with every mass set to 25 u, melted the middle of the stack at 5000 K, held it at 3200 K for 4.5 ps, cooled it to 1400 K in 9 ps and then to 100 K, and relaxed it. r²SCAN in our DFT code at 500 eV (PAW, Γ point, dipole correction) then relaxed it for up to 12 steps, towards 0.12 eV/Å. Atoms tagged 0 stayed where the potentials put them, and those tagged 2 moved as one body. The undoped stacks' and crystalline oxides' values were calculated beforehand in our DFT code, with the same PAW files. A threshold shift is the vacuum step of a blank, which is the same stack with a layer of HfO₂, less this stack's. The learned potential is poor for open 4f shells, so it melted Y in place of Dy, and only the DFT relaxation tells the two apart. There Dy is trivalent, with its 4f electrons held in the core, so their levels are left out of the gap.", "check_against_measurements": "This method missed its check: for six elements, differences between mean shifts were 0.32 V off, where 0.25 was allowed and predicting no change gives 0.44. That supports a large change's direction, and not its size. The other quantities are unchecked. Measured with Dy alone, in other stacks: about −0.25 V from a 1 nm cap, of which an unknown share reached the interface (Van Elshocht et al., Journal of Vacuum Science and Technology B 27, 209, 2009).", "limits": "There is no silicon channel, gate metal or fixed charge, and the layer was put at the interface by hand. The potentials have no explicit long-range electrostatics. PET-MAD's energies favour large dipoles more than r²SCAN's do, so it probably exaggerates differences between layers. The slab's free faces can set its gap. The melt's height is fixed by an assumed volume for each oxide, which the added thickness mostly repeats.", "note": "This is one small glass. Its step scatters from glass to glass by 0.6 to 1.2 V, depending on the layer, so only the mean of many is a prediction. A state's shares are as our DFT code divides it among the atoms, and another division would give other shares.", "caution": "Some of these results are doubtful; see the notes after them.", "zero_of_the_shifts": "The blank only adds HfO₂ to HfO₂, which should shift nothing, yet its vacuum step lies 0.26 ± 0.05 V from that of the stack with no layer, for an unknown cause. So the zero of these shifts is unsure by about that much, and those from the blank were mostly more negative than the measured ones.", "threshold_shift_of_all_cells_V": {"mean": -0.62, "standard_error": 0.06, "cells": 127, "mean_from_the_stack_with_no_layer": -0.359}, "r2SCAN": {"vacuum_step_hafnia_less_silica_eV": -1.174, "slab_gap_eV": 4.367, "highest_filled_state_shares": {"O": 0.95, "Si": 0.0, "Hf": 0.05, "Dy": 0.0, "La": 0.0}, "lowest_empty_state_shares": {"O": 0.43, "Si": 0.0, "Hf": 0.39, "Dy": 0.0, "La": 0.18}, "threshold_shift_V": -0.471, "largest_force_left_eV_per_angstrom": 0.161, "dopants": {"Dy": {"effective_coordination_number": 5.13, "oxygen_bond_angstrom": 2.265, "share_of_its_oxygens_on_Si": 0.67, "share_of_its_oxygens_on_Hf": 0.33}, "La": {"effective_coordination_number": 5.64, "oxygen_bond_angstrom": 2.455, "share_of_its_oxygens_on_Si": 0.38, "share_of_its_oxygens_on_Hf": 0.66}}, "Si_O_Si_bridges": 41, "oxygens_on_one_Si": 14, "O_O_bonds": 0}, "structure_from_the_learned_potentials": {"cell_angstrom": [10.5, 10.5, 29.0], "elements": "O Si Si O O Si Si O O Si O O Si O O O O O Si O O O O O O O O O Si O O Si O O O Si Si O O O Si O O O Si O O Si O O Si Si Si O Si O O O O Si O O Si Si Si O Si Si O O O O O O Hf O Hf Hf O O O O Hf Hf O Hf O O O O O O Hf Hf O O Hf Hf O O Hf O O Hf Hf O O O O Hf Hf O O Hf O O Hf O O O O O Hf O O Hf O Hf O Hf O O O O Hf O O O Hf O O O O Hf O O O O Dy O O O La La O La La O O La La O Dy O", "tags": "01110100000101101000111101010101000000001111011110100011100101011101100111221122212122111222121122112212222111121121112212121211122222121122112111111111111111111111", "positions_angstrom": [[0.079, 10.281, 7.505], [8.063, 2.739, 11.558], [8.69, 5.533, 11.966], [1.154, 3.808, 9.71], [1.404, 2.57, 7.301], [6.992, 3.613, 8.907], [5.028, 10.358, 6.869], [2.867, 2.865, 5.191], [10.083, 4.404, 7.524], [9.795, 4.608, 5.913], [2.537, 8.238, 8.273], [8.092, 2.846, 9.895], [1.362, 2.436, 5.679], [10.228, 10.045, 12.113], [6.712, 1.848, 11.948], [9.0, 10.304, 5.346], [9.442, 6.111, 17.845], [5.268, 10.115, 8.448], [1.043, 3.939, 8.101], [8.203, 4.44, 5.562], [8.158, 9.524, 9.142], [8.056, 6.745, 11.041], [9.203, 2.118, 12.52], [0.549, 8.892, 9.855], [4.459, 1.349, 6.565], [1.973, 0.234, 11.242], [0.972, 0.906, 5.289], [6.3, 7.774, 9.285], [0.024, 10.211, 5.867], [10.256, 0.815, 18.151], [4.045, 9.175, 6.336], [4.785, 4.501, 10.643], [6.815, 3.069, 7.345], [0.403, 8.743, 5.346], [2.076, 5.134, 7.706], [9.358, 0.05, 8.557], [3.682, 5.298, 7.928], [0.218, 3.483, 5.152], [10.279, 6.094, 5.463], [7.656, 1.917, 5.226], [6.833, 6.416, 10.006], [3.572, 6.951, 13.234], [9.913, 4.951, 11.098], [4.295, 3.793, 11.977], [0.621, 7.326, 6.086], [3.788, 5.206, 9.539], [5.689, 5.828, 10.982], [6.526, 9.386, 9.355], [6.199, 9.858, 10.895], [2.228, 7.192, 5.875], [0.51, 10.241, 10.741], [4.264, 2.882, 6.037], [7.805, 0.562, 6.091], [8.265, 0.832, 7.636], [3.164, 0.392, 15.438], [5.61, 3.414, 9.728], [7.254, 5.252, 8.923], [6.435, 10.212, 6.087], [4.238, 3.925, 7.294], [2.019, 6.389, 13.125], [4.31, 6.599, 7.174], [1.247, 6.471, 9.903], [3.308, 7.849, 6.884], [0.954, 5.1, 10.694], [1.138, 7.732, 8.932], [10.117, 0.751, 9.795], [7.058, 3.302, 5.774], [6.431, 0.249, 12.256], [2.607, 9.872, 14.265], [5.545, 3.432, 5.157], [0.199, 7.421, 7.671], [3.215, 1.818, 14.614], [6.506, 4.996, 18.292], [9.513, 3.229, 17.564], [3.991, 3.825, 22.322], [0.109, 3.828, 23.796], [7.69, 9.022, 19.797], [7.491, 6.65, 17.501], [5.406, 5.58, 21.839], [2.876, 5.575, 22.034], [2.55, 0.324, 23.844], [6.231, 10.236, 18.945], [6.654, 2.074, 23.422], [2.914, 3.875, 18.305], [8.128, 5.575, 22.034], [6.655, 9.074, 23.422], [7.011, 2.298, 18.59], [3.961, 7.268, 20.181], [7.607, 10.222, 13.239], [7.8, 7.323, 23.846], [5.36, 3.828, 23.794], [5.403, 2.078, 21.837], [6.41, 3.673, 16.615], [1.406, 9.072, 23.424], [9.274, 3.84, 20.185], [4.527, 2.685, 17.826], [1.405, 5.574, 23.424], [3.992, 7.325, 22.323], [3.838, 0.565, 20.147], [6.931, 2.478, 15.016], [1.405, 2.074, 23.422], [0.109, 0.328, 23.795], [3.929, 5.716, 18.111], [9.242, 3.825, 22.322], [9.241, 7.326, 22.322], [0.108, 7.329, 23.798], [0.154, 2.079, 21.838], [1.178, 7.714, 12.701], [1.289, 8.807, 19.033], [0.658, 2.23, 16.924], [5.276, 5.769, 19.71], [2.878, 9.074, 22.034], [4.933, 4.257, 15.471], [10.045, 5.64, 19.661], [7.8, 0.324, 23.845], [1.704, 5.782, 14.583], [8.46, 1.122, 14.582], [7.694, 0.149, 16.117], [2.55, 7.322, 23.847], [2.877, 2.077, 22.033], [9.208, 7.38, 20.25], [8.127, 9.076, 22.034], [6.25, 9.706, 16.984], [2.551, 3.824, 23.848], [1.775, 3.921, 16.695], [9.241, 0.326, 22.321], [6.646, 7.238, 19.437], [8.894, 2.131, 19.099], [8.848, 0.251, 20.203], [3.99, 0.326, 22.321], [5.358, 0.329, 23.795], [0.156, 5.579, 21.84], [8.127, 2.076, 22.032], [5.358, 7.328, 23.798], [2.482, 7.259, 18.78], [0.155, 9.078, 21.838], [6.015, 7.752, 16.536], [9.789, 7.571, 15.486], [6.656, 5.574, 23.424], [5.406, 9.078, 21.839], [8.191, 8.672, 17.908], [4.334, 3.802, 20.133], [7.801, 3.824, 23.846], [5.208, 1.86, 19.539], [1.701, 2.434, 18.886], [1.891, 0.561, 16.474], [2.377, 7.623, 16.865], [7.691, 4.248, 12.103], [9.654, 8.398, 13.448], [10.169, 2.36, 15.101], [4.541, 10.398, 16.162], [1.482, 5.552, 19.168], [0.09, 9.131, 16.856], [1.442, 0.365, 19.97], [1.831, 5.152, 12.042], [10.038, 5.268, 15.537], [0.963, 1.266, 13.365], [10.044, 10.287, 14.691], [9.143, 6.154, 13.353], [3.406, 9.13, 12.298], [3.874, 6.416, 15.609], [7.601, 5.202, 16.037], [4.988, 2.712, 13.694], [4.994, 0.326, 12.978]]}, "structure_after_r2SCAN": {"cell_angstrom": [10.5, 10.5, 29.0], "elements": "O Si Si O O Si Si O O Si O O Si O O O O O Si O O O O O O O O O Si O O Si O O O Si Si O O O Si O O O Si O O Si O O Si Si Si O Si O O O O Si O O Si Si Si O Si Si O O O O O O Hf O Hf Hf O O O O Hf Hf O Hf O O O O O O Hf Hf O O Hf Hf O O Hf O O Hf Hf O O O O Hf Hf O O Hf O O Hf O O O O O Hf O O Hf O Hf O Hf O O O O Hf O O O Hf O O O O Hf O O O O Dy O O O La La O La La O O La La O Dy O", "tags": "01110100000101101000111101010101000000001111011110100011100101011101100111221122212122111222121122112212222111121121112212121211122222121122112111111111111111111111", "positions_angstrom": [[0.079, 10.281, 7.505], [7.956, 2.804, 11.488], [8.652, 5.591, 11.9], [1.146, 3.828, 9.712], [1.404, 2.57, 7.301], [6.958, 3.654, 8.878], [5.028, 10.358, 6.869], [2.867, 2.865, 5.191], [10.083, 4.404, 7.524], [9.795, 4.608, 5.913], [2.537, 8.238, 8.273], [8.059, 2.882, 9.84], [1.362, 2.436, 5.679], [10.246, 10.167, 12.047], [6.613, 1.908, 11.874], [9.0, 10.304, 5.346], [9.084, 6.373, 17.764], [5.268, 10.115, 8.448], [1.043, 3.939, 8.101], [8.203, 4.44, 5.562], [8.154, 9.566, 9.199], [8.088, 6.781, 10.91], [9.086, 2.168, 12.437], [0.567, 8.959, 9.831], [4.459, 1.349, 6.565], [1.986, 0.362, 11.174], [0.972, 0.906, 5.289], [6.307, 7.809, 9.207], [0.024, 10.211, 5.867], [9.796, 1.034, 17.975], [4.045, 9.175, 6.336], [4.784, 4.573, 10.636], [6.815, 3.069, 7.345], [0.403, 8.743, 5.346], [2.076, 5.134, 7.706], [9.358, 0.05, 8.557], [3.682, 5.298, 7.928], [0.218, 3.483, 5.152], [10.279, 6.094, 5.463], [7.656, 1.917, 5.226], [6.833, 6.457, 9.922], [3.44, 7.06, 13.256], [9.903, 4.941, 11.121], [4.282, 3.9, 11.978], [0.621, 7.326, 6.086], [3.766, 5.25, 9.538], [5.702, 5.897, 10.925], [6.51, 9.411, 9.355], [6.1, 9.882, 10.87], [2.228, 7.192, 5.875], [0.543, 10.334, 10.684], [4.264, 2.882, 6.037], [7.805, 0.562, 6.091], [8.265, 0.832, 7.636], [2.887, 0.692, 15.419], [5.588, 3.475, 9.716], [7.223, 5.286, 8.839], [6.435, 10.212, 6.087], [4.238, 3.925, 7.294], [1.902, 6.484, 13.083], [4.31, 6.599, 7.174], [1.186, 6.501, 9.883], [3.308, 7.849, 6.884], [0.929, 5.134, 10.676], [1.127, 7.769, 8.927], [10.131, 0.821, 9.74], [7.058, 3.302, 5.774], [6.331, 0.313, 12.196], [2.358, 10.125, 14.279], [5.545, 3.432, 5.157], [0.199, 7.421, 7.671], [3.0, 2.058, 14.515], [6.134, 5.273, 18.106], [8.87, 3.395, 17.259], [3.501, 4.079, 22.208], [-0.381, 4.082, 23.682], [7.243, 9.262, 19.69], [7.129, 6.933, 17.385], [4.916, 5.834, 21.725], [2.387, 5.829, 21.92], [2.061, 0.578, 23.73], [5.8, 10.506, 18.817], [6.165, 2.328, 23.308], [2.38, 4.052, 18.425], [7.638, 5.829, 21.92], [6.166, 9.327, 23.308], [6.547, 2.565, 18.386], [3.555, 7.484, 20.06], [7.557, 10.269, 13.094], [7.31, 7.577, 23.732], [4.87, 4.082, 23.68], [4.914, 2.332, 21.723], [6.538, 3.902, 16.486], [0.916, 9.326, 23.31], [8.774, 4.097, 20.018], [3.704, 2.626, 17.933], [0.916, 5.828, 23.311], [3.502, 7.579, 22.209], [3.335, 0.749, 20.084], [6.906, 2.726, 14.827], [0.915, 2.328, 23.308], [-0.38, 0.582, 23.682], [3.486, 5.853, 18.048], [8.753, 4.079, 22.208], [8.752, 7.58, 22.208], [-0.381, 7.583, 23.684], [-0.335, 2.333, 21.725], [1.044, 7.786, 12.652], [0.903, 9.022, 18.914], [0.243, 2.464, 16.822], [4.867, 5.983, 19.577], [2.388, 9.328, 21.92], [4.86, 4.272, 15.513], [9.612, 5.902, 19.588], [7.311, 0.578, 23.731], [1.545, 5.85, 14.518], [8.31, 1.275, 14.409], [7.374, 0.32, 15.887], [2.06, 7.576, 23.733], [2.387, 2.33, 21.919], [8.74, 7.639, 20.143], [7.637, 9.329, 21.92], [5.96, 9.936, 16.839], [2.062, 4.078, 23.734], [1.348, 4.151, 16.707], [8.751, 0.58, 22.207], [6.208, 7.504, 19.314], [8.44, 2.367, 18.938], [8.391, 0.531, 20.078], [3.501, 0.58, 22.207], [4.869, 0.583, 23.681], [-0.333, 5.833, 21.726], [7.638, 2.33, 21.918], [4.869, 7.582, 23.684], [2.096, 7.47, 18.66], [-0.334, 9.332, 21.724], [5.658, 7.988, 16.386], [9.578, 7.805, 15.359], [6.166, 5.828, 23.31], [4.916, 9.332, 21.725], [7.783, 8.942, 17.806], [3.878, 4.079, 20.052], [7.312, 4.078, 23.733], [4.742, 1.954, 19.398], [0.932, 2.789, 18.93], [1.589, 0.902, 16.426], [2.066, 7.79, 16.747], [7.627, 4.322, 12.019], [9.496, 8.561, 13.313], [9.968, 2.563, 14.955], [4.259, 10.725, 16.135], [1.044, 5.819, 19.139], [-0.159, 9.378, 16.707], [0.944, 0.585, 19.875], [1.82, 5.231, 12.008], [9.851, 5.542, 15.5], [0.839, 1.478, 13.267], [9.88, 10.478, 14.582], [9.036, 6.274, 13.275], [3.283, 9.258, 12.4], [3.64, 6.388, 15.636], [7.398, 5.568, 15.875], [4.895, 2.826, 13.72], [4.936, 0.411, 12.994]]}, "notes_on_the_results": {"known_limit": "Where our DFT code holds a lanthanide's 4f shell in the core, it uses pslibrary's PAW files with an added f projector. That projector was set by agreement with VASP, so a repeat in VASP isn't wholly independent. "}, "run_times": ["melt and quench of 2 cells with the learned potential PET-MAD, 64 runs (164 atoms): 2,838 to 6,521 s each on 4 vCPUs (AMD EPYC, Intel Xeon).", "r²SCAN relaxation in our DFT code, 127 runs (164 atoms): 148 to 838 s each on 16 vCPUs (AMD EPYC, Intel Xeon).", "HSE06 single point in our DFT code, 4 runs (164 atoms): 502 to 893 s each on 16 vCPUs (AMD EPYC, Intel Xeon)."]}